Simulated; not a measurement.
{"material": "amorphous SiO₂/largely crystalline HfO₂ with an oxide layer of 75% Ge and 25% Be", "family": "dipole layers between amorphous silica and largely crystalline hafnia", "design": {"dopant": "Ge", "codopant": "Be", "share": 25}, "added_cations_1e14_per_cm2": {"Be": 1.81, "Ge": 5.44}, "method": "Learned potentials made this structure. NEP89 quenched the two films, and PET-MAD relaxed them, and then, with every mass set to 25 u, melted the middle of the stack at 5000 K, held it at 3200 K for 4.5 ps, cooled it to 1400 K in 9 ps and then to 100 K, and relaxed it. r²SCAN at 500 eV (PAW, Γ point, dipole correction) then relaxed it for up to 12 steps, towards 0.12 eV/Å. Atoms tagged 0 stayed where the potentials put them, and those tagged 2 moved as one body. The undoped stacks' and crystalline oxides' values were calculated beforehand in the DFT code, with the same PAW files. A threshold shift is the vacuum step of a blank, which is the same stack with a layer of HfO₂, less this stack's.", "check_against_measurements": "This method missed its check: for six elements, differences between mean shifts were 0.32 V off, where 0.25 was allowed and predicting no change gives 0.44. That supports a large change's direction, and not its size. The other quantities are unchecked. No measured shift was compared for Be. No measured shift was compared for Ge.", "limits": "There is no silicon channel, gate metal or fixed charge, and the layer was put at the interface by hand. The potentials have no explicit long-range electrostatics. PET-MAD's energies favour large dipoles more than r²SCAN's do, so it probably exaggerates differences between layers. The slab's free faces can set its gap. The melt's height is fixed by an assumed volume for each oxide, which the added thickness mostly repeats.", "note": "This is one small glass. Its step scatters from glass to glass by 0.6 to 1.2 V, depending on the layer, so only the mean of many is a prediction. A state's shares are as the DFT code divides it among the atoms, and another division would give other shares.", "zero_of_the_shifts": "The blank only adds HfO₂ to HfO₂, which should shift nothing, yet its vacuum step lies 0.26 ± 0.05 V from that of the stack with no layer, for an unknown cause. So the zero of these shifts is unsure by about that much, and those from the blank were mostly more negative than the measured ones. This layer's mean shift is negative from the blank and positive from the stack with no layer, so the calculation doesn't show which way it moves a threshold.", "threshold_shift_of_all_cells_V": {"mean": -0.013, "standard_error": 0.083, "cells": 125, "mean_from_the_stack_with_no_layer": 0.26}, "r2SCAN": {"vacuum_step_hafnia_less_silica_eV": -0.844, "slab_gap_eV": 4.024, "highest_filled_state_shares": {"O": 0.96, "Si": 0.0, "Hf": 0.04, "Ge": 0.0, "Be": 0.0}, "lowest_empty_state_shares": {"O": 0.62, "Si": 0.06, "Hf": 0.11, "Ge": 0.2, "Be": 0.01}, "threshold_shift_V": -0.858, "largest_force_left_eV_per_angstrom": 0.053, "dopants": {"Be": {"effective_coordination_number": 2.86, "oxygen_bond_angstrom": 1.518, "share_of_its_oxygens_on_Si": 0.5, "share_of_its_oxygens_on_Hf": 0.5}, "Ge": {"effective_coordination_number": 4.11, "oxygen_bond_angstrom": 1.765, "share_of_its_oxygens_on_Si": 0.35, "share_of_its_oxygens_on_Hf": 0.61}}, "Si_O_Si_bridges": 39, "oxygens_on_one_Si": 18, "O_O_bonds": 0}, "structure_from_the_learned_potentials": {"cell_angstrom": [10.5, 10.5, 29.0], "elements": "O O O O O Si Si Si Si O Si Si O O O O O O O O Si Si O O Si Si O O O O Si O O Si Si O O Si O O Si Si Si Si O Si O O O O O O Si Si O O O Si O O O O O Si O O O O O Si O O Hf O Hf Hf Hf Hf O O O O O O O O O O O Hf O O O O O O O O O O O O O O Hf Hf Hf O O O O O Hf Hf Hf O O O O O Hf Hf Hf Hf Hf Hf O Hf O Hf Hf O O O O O Hf Hf O O Hf O O O O O Ge O Ge O Be O O O O Ge Ge Ge Ge O O O Be O O O", "tags": "0110100111100100111001010110001111000011111110111000011100000000001110012211112111212112212221211212122112122121212112121221222211221111212221121111111111111111111111", "positions_angstrom": [[1.5, 6.109, 8.722], [0.97, 3.796, 11.118], [2.566, 7.957, 11.711], [9.453, 1.032, 5.395], [0.599, 9.751, 11.665], [4.208, 8.184, 6.4], [9.647, 2.476, 6.19], [9.293, 9.705, 14.29], [0.868, 8.174, 11.413], [4.263, 9.999, 11.147], [8.137, 4.802, 9.552], [3.072, 6.487, 8.588], [7.533, 4.379, 8.091], [7.468, 3.044, 14.543], [8.498, 3.562, 5.776], [2.8, 2.696, 7.714], [8.782, 3.573, 10.433], [1.231, 7.129, 14.62], [5.126, 6.505, 12.075], [9.347, 2.106, 7.753], [7.524, 4.675, 6.505], [8.929, 3.664, 14.511], [7.769, 8.031, 7.834], [2.069, 1.438, 9.946], [6.704, 9.218, 7.863], [0.082, 6.757, 9.005], [9.548, 3.979, 12.97], [3.265, 4.152, 5.63], [8.193, 6.123, 6.12], [9.105, 8.671, 5.594], [9.95, 3.315, 11.535], [4.869, 1.815, 13.265], [9.178, 0.293, 9.937], [5.231, 2.547, 11.815], [9.963, 10.041, 5.906], [0.976, 9.902, 5.387], [5.645, 8.907, 6.678], [2.952, 1.328, 8.578], [5.964, 1.416, 10.864], [2.134, 8.469, 17.036], [6.4, 5.473, 11.841], [3.564, 6.533, 11.662], [9.774, 0.225, 11.473], [5.326, 7.284, 15.449], [9.408, 5.818, 9.559], [2.338, 2.895, 6.157], [8.888, 10.286, 12.78], [3.602, 6.334, 10.096], [6.861, 5.472, 10.278], [3.351, 7.867, 7.753], [0.69, 3.065, 6.025], [9.98, 10.101, 7.528], [4.397, 5.188, 6.268], [5.258, 0.115, 10.084], [6.05, 9.364, 9.38], [3.743, 7.432, 14.887], [5.934, 4.643, 6.065], [2.359, 10.478, 6.002], [3.961, 5.355, 7.836], [3.424, 9.337, 5.58], [2.252, 0.192, 7.634], [2.692, 1.472, 5.407], [4.458, 0.77, 8.842], [8.807, 7.499, 6.727], [10.143, 7.243, 7.59], [4.354, 6.725, 5.653], [0.458, 8.052, 9.875], [6.061, 3.895, 12.136], [2.815, 5.597, 12.752], [9.003, 0.622, 8.31], [7.481, 0.161, 7.88], [10.178, 1.746, 11.767], [3.971, 5.05, 23.184], [5.121, 3.299, 23.609], [8.643, 8.349, 19.456], [4.484, 1.13, 16.927], [2.217, 8.628, 18.991], [9.559, 2.813, 17.375], [10.371, 3.309, 23.613], [1.398, 0.044, 19.97], [0.912, 4.541, 17.512], [5.549, 9.886, 17.353], [2.679, 3.307, 23.56], [7.681, 8.672, 17.764], [5.442, 5.05, 21.795], [9.398, 6.428, 19.429], [6.853, 6.968, 19.816], [5.441, 8.552, 21.793], [10.368, 10.308, 23.608], [2.031, 8.988, 15.189], [7.926, 10.306, 23.559], [7.968, 8.556, 21.601], [5.442, 1.554, 21.79], [8.901, 8.149, 14.299], [2.677, 10.304, 23.556], [10.487, 8.879, 18.645], [2.669, 4.543, 15.271], [2.721, 1.559, 21.601], [7.625, 6.043, 12.683], [2.719, 8.558, 21.596], [3.864, 3.108, 11.105], [5.118, 10.302, 23.606], [5.116, 6.8, 23.608], [6.801, 3.369, 20.02], [5.593, 4.817, 16.701], [1.307, 10.309, 22.083], [2.904, 1.683, 19.428], [7.97, 5.055, 21.604], [10.367, 6.805, 23.609], [3.178, 0.038, 18.341], [7.925, 6.809, 23.559], [3.874, 4.968, 17.731], [6.56, 3.303, 22.083], [6.997, 1.439, 19.448], [1.31, 3.309, 22.085], [7.311, 4.768, 17.59], [3.113, 0.608, 15.447], [7.971, 1.558, 21.602], [6.375, 10.043, 19.945], [7.928, 3.306, 23.56], [0.614, 5.077, 19.441], [3.969, 8.552, 23.182], [9.22, 8.555, 23.187], [7.816, 5.074, 19.455], [6.556, 6.802, 22.084], [9.223, 5.055, 23.188], [2.675, 6.807, 23.552], [3.974, 1.552, 23.184], [1.455, 6.83, 19.88], [9.298, 6.435, 13.59], [6.558, 10.304, 22.083], [0.191, 8.558, 21.797], [1.586, 3.301, 19.941], [8.836, 0.034, 19.693], [5.43, 7.092, 17.066], [6.039, 0.772, 15.513], [9.223, 1.558, 23.188], [5.682, 8.377, 18.741], [0.193, 1.561, 21.797], [2.72, 5.052, 21.599], [1.305, 6.806, 22.08], [7.901, 1.832, 17.762], [5.24, 2.942, 16.112], [0.191, 5.056, 21.795], [5.684, 5.783, 14.962], [3.95, 7.863, 19.293], [6.893, 9.775, 16.114], [9.904, 2.773, 15.443], [3.388, 0.978, 13.743], [0.365, 9.857, 14.665], [6.339, 2.25, 15.137], [6.202, 8.554, 15.008], [2.125, 1.848, 12.898], [9.067, 5.177, 15.094], [3.113, 9.752, 13.437], [10.4, 0.112, 18.982], [2.545, 4.138, 17.003], [2.214, 2.559, 11.287], [2.588, 6.065, 14.438], [2.797, 2.473, 17.473], [0.264, 1.364, 17.876], [4.95, 1.792, 18.9], [3.347, 9.313, 12.018], [9.445, 3.876, 19.15], [8.452, 10.342, 15.529], [0.11, 7.025, 12.186]]}, "structure_after_r2SCAN": {"cell_angstrom": [10.5, 10.5, 29.0], "elements": "O O O O O Si Si Si Si O Si Si O O O O O O O O Si Si O O Si Si O O O O Si O O Si Si O O Si O O Si Si Si Si O Si O O O O O O Si Si O O O Si O O O O O Si O O O O O Si O O Hf O Hf Hf Hf Hf O O O O O O O O O O O Hf O O O O O O O O O O O O O O Hf Hf Hf O O O O O Hf Hf Hf O O O O O Hf Hf Hf Hf Hf Hf O Hf O Hf Hf O O O O O Hf Hf O O Hf O O O O O Ge O Ge O Be O O O O Ge Ge Ge Ge O O O Be O O O", "tags": "0110100111100100111001010110001111000011111110111000011100000000001110012211112111212112212221211212122112122121212112121221222211221111212221121111111111111111111111", "positions_angstrom": [[1.5, 6.109, 8.722], [0.874, 3.86, 11.005], [2.558, 8.124, 11.703], [9.453, 1.032, 5.395], [0.57, 9.865, 11.622], [4.208, 8.184, 6.4], [9.647, 2.476, 6.19], [9.107, 9.876, 14.255], [0.852, 8.29, 11.403], [4.328, 10.046, 11.19], [8.111, 4.87, 9.548], [3.072, 6.487, 8.588], [7.533, 4.379, 8.091], [7.382, 3.34, 14.475], [8.498, 3.562, 5.776], [2.8, 2.696, 7.714], [8.684, 3.642, 10.464], [1.107, 7.423, 14.6], [5.136, 6.679, 12.039], [9.347, 2.106, 7.753], [7.524, 4.675, 6.505], [8.895, 3.823, 14.473], [7.769, 8.031, 7.834], [2.064, 1.467, 9.941], [6.704, 9.218, 7.863], [0.094, 6.779, 9.011], [9.553, 4.102, 12.962], [3.265, 4.152, 5.63], [8.193, 6.123, 6.12], [9.105, 8.671, 5.594], [9.886, 3.391, 11.529], [4.783, 1.991, 13.18], [9.158, 0.342, 9.922], [5.185, 2.689, 11.732], [9.963, 10.041, 5.906], [0.976, 9.902, 5.387], [5.645, 8.907, 6.678], [2.952, 1.328, 8.578], [5.936, 1.535, 10.819], [1.926, 8.976, 17.032], [6.393, 5.626, 11.804], [3.569, 6.709, 11.657], [9.718, 0.298, 11.46], [5.194, 7.689, 15.512], [9.413, 5.846, 9.557], [2.338, 2.895, 6.157], [8.768, 10.293, 12.678], [3.571, 6.408, 10.107], [6.868, 5.633, 10.24], [3.351, 7.867, 7.753], [0.69, 3.065, 6.025], [9.98, 10.101, 7.528], [4.397, 5.188, 6.268], [5.282, 0.164, 10.096], [6.063, 9.397, 9.384], [3.6, 7.761, 14.941], [5.934, 4.643, 6.065], [2.359, 10.478, 6.002], [3.961, 5.355, 7.836], [3.424, 9.337, 5.58], [2.252, 0.192, 7.634], [2.692, 1.472, 5.407], [4.458, 0.77, 8.842], [8.807, 7.499, 6.727], [10.143, 7.243, 7.59], [4.354, 6.725, 5.653], [0.485, 8.082, 9.863], [5.998, 4.052, 12.051], [2.807, 5.833, 12.782], [9.003, 0.622, 8.31], [7.481, 0.161, 7.88], [10.065, 1.824, 11.797], [3.817, 5.743, 23.168], [4.967, 3.992, 23.593], [8.435, 9.073, 19.416], [4.282, 1.589, 16.922], [1.982, 9.288, 18.97], [9.21, 3.628, 17.32], [10.217, 4.001, 23.597], [1.186, 0.747, 19.961], [0.792, 5.225, 17.492], [5.166, 10.256, 17.256], [2.525, 3.999, 23.544], [7.458, 9.353, 17.69], [5.288, 5.743, 21.779], [9.214, 7.159, 19.363], [6.69, 7.629, 19.8], [5.287, 9.245, 21.777], [10.214, 11.0, 23.592], [1.863, 9.311, 15.157], [7.772, 10.999, 23.542], [7.814, 9.248, 21.585], [5.288, 2.246, 21.774], [8.76, 8.304, 14.383], [2.522, 10.996, 23.54], [10.271, 9.64, 18.586], [2.498, 4.883, 15.26], [2.566, 2.251, 21.584], [7.621, 6.15, 12.68], [2.565, 9.25, 21.58], [3.822, 3.239, 10.988], [4.964, 10.995, 23.589], [4.962, 7.493, 23.592], [6.613, 4.055, 19.99], [5.513, 5.241, 16.748], [1.153, 11.001, 22.066], [2.703, 2.319, 19.416], [7.816, 5.747, 21.587], [10.213, 7.498, 23.593], [2.97, 0.62, 18.362], [7.771, 7.502, 23.543], [3.757, 5.435, 17.694], [6.406, 3.995, 22.067], [6.806, 2.101, 19.443], [1.156, 4.002, 22.069], [7.333, 5.224, 17.552], [2.979, 0.986, 15.41], [7.817, 2.251, 21.586], [6.21, 10.657, 19.889], [7.774, 3.999, 23.544], [0.47, 5.754, 19.413], [3.815, 9.244, 23.165], [9.065, 9.248, 23.17], [7.686, 5.758, 19.453], [6.402, 7.495, 22.068], [9.068, 5.748, 23.171], [2.521, 7.5, 23.536], [3.82, 2.245, 23.168], [1.238, 7.529, 19.891], [9.253, 6.639, 13.636], [6.404, 10.996, 22.067], [0.037, 9.25, 21.78], [1.481, 4.004, 19.922], [8.633, 0.724, 19.69], [5.346, 7.518, 17.13], [5.936, 1.232, 15.637], [9.069, 2.25, 23.172], [5.417, 8.956, 18.762], [0.038, 2.254, 21.781], [2.566, 5.745, 21.582], [1.151, 7.499, 22.064], [7.688, 2.469, 17.753], [5.136, 3.413, 16.088], [0.037, 5.749, 21.778], [5.596, 6.194, 15.023], [3.693, 8.439, 19.266], [6.716, 10.182, 16.14], [9.768, 2.968, 15.515], [3.282, 1.247, 13.706], [0.181, 10.091, 14.595], [6.261, 2.669, 15.206], [5.998, 8.978, 15.015], [2.038, 2.105, 12.84], [9.065, 5.331, 15.123], [2.98, 10.024, 13.412], [10.19, 0.878, 18.962], [2.379, 4.646, 17.006], [2.173, 2.692, 11.195], [2.496, 6.393, 14.425], [2.605, 2.974, 17.44], [-0.014, 2.271, 18.039], [4.778, 2.351, 18.865], [3.314, 9.489, 12.046], [9.311, 4.582, 19.211], [8.236, 10.647, 15.358], [0.056, 7.183, 12.204]]}, "run_times": ["melt and quench of 2 cells with the learned potential PET-MAD, 64 runs (166 atoms): 2,776 to 7,722 s each on 4 vCPUs (AMD EPYC, Intel Xeon).", "r²SCAN relaxation, 128 runs (166 atoms): 108 to 814 s each on 16 vCPUs (AMD EPYC, Intel Xeon).", "HSE06 single point, 4 runs (166 atoms): 473 to 689 s each on 16 vCPUs (AMD EPYC)."]}